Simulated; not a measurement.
{"formula": "Sr8P2N3", "space_group": "C2/m", "property": "electric field gradients and quadrupole couplings", "method": {"name": "r²SCAN+rVV10", "program": "dft", "known_error": "In our tests on 74 crystals, none a known magnet or with a U, 83 quadrupole couplings lay typically 10% from the measured ones, but small ones can be far off, and in four salts with nearly degenerate d orbitals Fe's Mössbauer splittings were mostly 1.6 to 3 times too large."}, "notes": ["The gradients are for atoms at rest. Vzz is the tensor's principal value of largest size. A coupling is the size of eQVzz/h, for the isotope's tabulated quadrupole moment Q (Stone, IAEA, INDC(NDS)-0833, 2021). A site's number counts its element's sites in the structure's order.", "The gradients are those of the magnetic state, whose order, uneven filling of the orbitals or slight distortion can give a site a gradient or an asymmetry that the structure's symmetry forbids. Where it makes a site's atoms differ, the largest is given. An NQR line leaves out the hyperfine field of that order, which would split it.", "The remaining notes are on the crystal's structure and ground state.", "r²SCAN+rVV10 can give a metal moments that are too large, or that the real one lacks, and can choose the wrong order."], "caution": "Some of these results are doubtful; see the notes after them.", "values": {"sites": {"Sr1": {"Vzz_1e21_V_per_m2": -10.2, "asymmetry": 0.67, "isotope": "87Sr", "quadrupole_coupling_size_MHz": 75.0, "highest_NQR_line_MHz": 12.0}, "Sr2": {"Vzz_1e21_V_per_m2": 15.1, "asymmetry": 0.52, "isotope": "87Sr", "quadrupole_coupling_size_MHz": 111, "highest_NQR_line_MHz": 18.2}, "Sr3": {"Vzz_1e21_V_per_m2": -6.11, "asymmetry": 0.61, "isotope": "87Sr", "quadrupole_coupling_size_MHz": 45.1, "highest_NQR_line_MHz": 7.28}, "P": {"Vzz_1e21_V_per_m2": -3.02, "asymmetry": 0.19}, "N1": {"Vzz_1e21_V_per_m2": -1.44, "asymmetry": 0.64, "Vzz_axis": "at 55° to its shortest bond (to Sr)", "isotope": "14N", "quadrupole_coupling_size_MHz": 0.71, "highest_NQR_line_MHz": 0.646}, "N2": {"Vzz_1e21_V_per_m2": -0.56, "asymmetry": 0.95, "Vzz_axis": "along b", "isotope": "14N", "quadrupole_coupling_size_MHz": 0.278, "highest_NQR_line_MHz": 0.274}}}, "structure": {"cell": {"a": 14.854, "b": 7.752, "c": 6.714, "beta": 108.77}, "sites": [["Sr", "4i", 0.096, 0, 0.4038], ["Sr", "4i", 0.3943, 0, 0.557], ["Sr", "8j", 0.1058, 0.2297, 0.8983], ["P", "4i", 0.2616, 0, 0.8208], ["N", "2a", 0, 0, 0], ["N", "4h", 0, 0.2562, 0.5]], "relaxed_in": "r²SCAN+rVV10", "starting_structure": "a calculated one from the Alexandria database"}, "ground_state": {"method": "r²SCAN+rVV10", "program": "dft", "energy_above_hull_meV_per_atom": 98, "magnetic_order": "ferromagnetic", "kind_of_order_is_decided_in_this_method": false}, "notes_on_the_results": {"notes": ["By Löwdin's projections, N1's p orbital along the axis of Vzz holds 1.44 electrons, and the two across it 1.40 each on average; N2's p orbital along the axis of Vzz holds 1.41 electrons, and the two across it 1.40 each on average. These counts move charge from anions to cations, so they compare only between sites with like neighbours, and to about 0.03 electron. In our tests an imbalance of under 0.2 electron followed the gradient poorly.", "At Sr1, Sr2, Sr3 and P, a coarser mesh of k-points may change the gradient by up to a quarter, or by 0.04 × 10²¹ V/m² where it is small.", "Where the asymmetry is near 1, Vzz's sign and axis say little.", "The remaining notes are on the crystal's structure and ground state.", "The magnetic order is undecided, since no order with opposed spins was tried."]}, "run_times": {"this_property": ["r²SCAN+rVV10 single point with electric field gradients, 2 runs (13 atoms, spin-polarised): 82 s (270 k-points) and 97 s (512 k-points) on 16 vCPUs (Intel Xeon).", "r²SCAN+rVV10 single point (13 atoms, 270 k-points, spin-polarised): 41 s on 16 vCPUs (AMD EPYC).", "Together these used 59 vCPU-minutes."]}}